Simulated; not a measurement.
{"formula": "SrCaPo2", "space_group": "R-3m", "property": "Bader charges", "method": {"name": "r²SCAN+rVV10, with Bader's analysis of the density", "program": "our DFT code", "known_error": "In our tests on over 100 crystals, our DFT code's and VASP's mean charges of an element differed by 0.01 e in the median, and by about 0.3 e at most, in perchlorates, where our DFT code's match a calculation with all the electrons."}, "notes": ["A Bader charge is not an oxidation state: in a salt it's usually smaller, and in an alloy it also counts how the atoms share the space.", "Our own script averages the atoms' charges, and gives any maximum of the density on a bond between two like atoms of a non-metal or metalloid to those atoms.", "The values leave out spin–orbit coupling.", "The remaining notes are on the crystal's structure and ground state.", "Nearly all the compounds of Po from which the hull is built are copies of like elements' compounds, so a missing competing phase is likelier than usual.", "Without spin–orbit coupling, the gap in r²SCAN+rVV10 of a compound of Pb, Bi or Po can be far wider than the real one, as it is in PbTe and Bi₂Te₃.", "With spin–orbit coupling a gap in r²SCAN+rVV10 is usually too narrow, so it needn't be nearer the real one than the gap without."], "values": {"mean_charges_e": {"Sr": 1.45, "Ca": 1.46, "Po": -1.46}, "mean_basin_volumes_Å3": {"Sr": 21.0, "Ca": 15.6, "Po": 55.4}}, "structure": {"cell": {"a": 4.705, "c": 23.068}, "sites": [["Sr", "3a", 0, 0, 0], ["Ca", "3b", 0, 0, 0.5], ["Po", "6c", 0, 0, 0.2457]], "relaxed_in": "r²SCAN+rVV10", "starting_structure": "a guess, made by putting other elements into another crystal's structure, with its cell estimated from like compounds, by learned potentials and a fit to DFT's volumes"}, "ground_state": {"method": "r²SCAN+rVV10", "program": "our DFT code", "energy_above_hull_meV_per_atom": 5, "magnetic_order": "none"}, "run_times": {"this_property": ["Our DFT code, r²SCAN+rVV10 single point with Bader charges (4 atoms, 256 k-points): 16 s on 4 vCPUs (Intel Xeon)."]}}